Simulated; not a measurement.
{"formula": "K2CeMgSe4", "space_group": "P2/m", "property": "orbital make-up of the electronic states", "method": {"name": "r²SCAN+rVV10, with Löwdin's projections of the states", "program": "our DFT code", "known_error": "In our tests on 61 crystals, our DFT code and VASP agreed within 0.05 eV on a centre and 1 point on a share nine times in ten, but another choice of orbitals often changes a share by 10 to 60% of itself, and typically moves a centre by 0.1 eV, or by 0.3 for an early metal's d and 0.7 for a metal's p."}, "notes": ["Our DFT code projects the states on free atoms' orbitals, made orthogonal by Löwdin's method, and our own script averages over energy, so counts and shares are approximate.", "A shell's centre is the mean energy of the middle 80% of its filled states, over all its element's atoms, and its marks are the means around their 10% and 90% points. Its count includes its share of the bonds, so a formally empty shell has one too.", "Energies are from the valence-band top, and states are counted down to −12 eV, or −17 for K 3p, Ce 5d and Se 4p. A shell may have gaps between its marks, so its centre is a mean and needn't be a level. Weight in a distant band can pull a mark far out, and the centre too.", "The shares of the highest filled and the lowest empty state are means over any states that are degenerate with them. Those within 0.3 eV can differ, since a flatter band nearby can outweigh that state.", "The rest of the states lies in shells that aren't named, such as most elements' outer s, or in no orbital, as between the atoms. Most metals' empty p shells aren't projected on, so their neighbours' counts and shares take in part of that weight.", "The d shell of Ce is wide enough to take in part of the neighbours' states, so its weight in the filled states can be too high.", "These states are calculated without spin–orbit coupling, which would split Ce 4f and Se 4p.", "The remaining notes are on the crystal's structure and ground state.", "r²SCAN leaves the 4f electron of trivalent Ce at the Fermi level, which can make an insulator a metal. A partly filled 4f shell has several states in r²SCAN, and a calculation can end in one that is up to 0.1 eV per atom above the lowest."], "caution": "The crystal's structure or ground state is in some doubt; see the notes after the results.", "structure": {"cell": {"a": 7.049, "b": 4.2, "c": 7.919, "beta": 107.94}, "sites": [["K", "1a", 0, 0, 0], ["K", "1e", 0.5, 0.5, 0], ["Ce", "1f", 0, 0.5, 0.5], ["Mg", "1g", 0.5, 0, 0.5], ["Se", "2m", 0.2399, 0, 0.7073], ["Se", "2n", 0.2704, 0.5, 0.3015]], "relaxed_in": "r²SCAN+rVV10", "starting_structure": "a calculated one from the Alexandria database"}, "values": {"filled_shells": {"K 3p": {"electrons_per_atom": 6.0, "centre_eV": -13.01, "lower_mark_eV": -13.2, "upper_mark_eV": -12.8}, "Ce 5d": {"electrons_per_atom": 2.1, "centre_eV": null, "lower_mark_eV": null, "upper_mark_eV": -0.9}, "Ce 4f": {"electrons_per_atom": 1.0, "centre_eV": -0.58, "lower_mark_eV": -1.5, "upper_mark_eV": -0.2}, "Se 4p": {"electrons_per_atom": 4.9, "centre_eV": -1.27, "lower_mark_eV": -2.6, "upper_mark_eV": -0.3}}, "shares_within_0.3_eV_of_the_valence_band_top_percent": {"Se 4p": 85, "Ce 4f": 10, "Ce 5d": 1, "the rest": 3}, "shares_within_0.3_eV_of_the_conduction_band_bottom_percent": {"Ce 4f": 97, "Se 4p": 2, "Ce 5d": 1, "the rest": 1}, "shares_of_the_highest_filled_state_percent": {"Se 4p": 70, "Ce 4f": 28, "the rest": 2}, "shares_of_the_lowest_empty_state_percent": {"Ce 4f": 100}}, "ground_state": {"method": "r²SCAN+rVV10", "program": "our DFT code", "energy_above_hull_meV_per_atom": 22, "magnetic_order": "none"}, "notes_on_the_results": {"notes": ["Part of Ce 5d lies far down, among the s bands, which pull its lower mark down to −11.3 eV, and can pull its centre too, which comes out at −2.83 eV, so neither is given as a value.", "The highest energy at which K 3p holds most of the states is −12.85 eV, and the next band begins 0.80 eV above that.", "The remaining notes are on the crystal's structure and ground state.", "At its size, the gap in r²SCAN+rVV10 is typically 20 to 40% too narrow, by our tests, and can be under half the real one.", "Its Ce comes out tetravalent, with no moment, which is doubtful in a compound without N, O, F or Cl: in our tests Ce was trivalent in all 30 such compounds that had a gap and a measured structure, though most of their formulas ask for that. So the real crystal, if it exists, may have moments on Ce, and then a narrower gap or none, whatever the method's usual error."]}, "run_times": {"this_property": ["Our DFT code, r²SCAN+rVV10 single point with density of states (8 atoms, 96 k-points, 936-point k-mesh for the density of states): 17 s on 16 vCPUs (AMD EPYC)."]}}